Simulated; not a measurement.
{"formula": "SrTeSe2", "space_group": "Pm", "property": "dielectric response", "method": {"name": "r²SCAN perturbation theory for the field, and r²SCAN+rVV10 finite displacements for the vibrations, at 0 K", "program": "dft", "known_error": "In our tests against measurements, in r²SCAN, electronic permittivities of main-group and closed-shell compounds were typically 4% too high (65 crystals), and static ones from 20 to 40 were 16% off (20, mostly measured at room temperature)."}, "notes": ["In our tests on crystals that have gaps under 1.5 eV and no Pb or Bi, the electronic permittivity was up to 40% off.", "The indices and the reflectance, at normal incidence, hold well below the gap and above the vibrations, and the polarisability is by Clausius and Mossotti's relation. A single permittivity is a mean over directions, and the single index and the reflectance follow from the mean electronic permittivity. The principal indices are listed lowest first, and the birefringence is their spread.", "Tensors have x along a and y in the plane of a and b, and a Born tensor is that of the atom at its site's listed position, with a row for each direction of the field. An element's sites are numbered in the structure's order.", "The listed frequencies are harmonic, at Γ and transverse, with each degenerate set given once. Stability away from Γ wasn't calculated.", "The static permittivity is for a cell that keeps its shape, so it leaves out any part from a piezoelectric strain.", "The values leave out spin–orbit coupling.", "The remaining notes are on the crystal's structure and ground state.", "Without spin–orbit coupling, a narrow gap in r²SCAN+rVV10 of a compound of Sb, Te, Hg or Tl can be too wide as well as too narrow.", "With spin–orbit coupling a gap in r²SCAN+rVV10 is usually too narrow, so it needn't be nearer the real one than the gap without."], "caution": "Some of these results are doubtful; see the notes after them.", "structure": {"cell": {"a": 4.434, "b": 7.746, "c": 7.077, "beta": 92.34}, "sites": [["Sr", "1a", 0, 0, 0], ["Sr", "1b", 0.0126, 0.5, 0.3013], ["Te", "1a", 0.2559, 0, 0.4734], ["Te", "1b", 0.3258, 0.5, 0.8731], ["Se", "2c", -0.0094, 0.25, 0.6492], ["Se", "2c", 0.5133, 0.2546, 0.1405]], "relaxed_in": "r²SCAN+rVV10", "starting_structure": "a calculated one from the Alexandria database"}, "values": {"static_permittivity": 28.2, "electronic_permittivity": 11.3, "ionic_permittivity": 16.9, "refractive_index": 3.36, "principal_refractive_indices": [2.495, 3.534, 3.899], "birefringence": 1.404, "reflectance_below_the_gap": 0.293, "electronic_polarisability_Å3_per_formula_unit": 22.5, "static_permittivity_tensor": [[10.2, 0, 5.1], [0, 35.0, 0], [5.1, 0, 39.4]], "electronic_permittivity_tensor": [[6.33, 0, 0.78], [0, 15.2, 0], [0.78, 0, 12.4]], "born_charges_e": [{"site": "Sr1", "mean": 2.44, "tensor": [[2.33, 0, -0.45], [0, 3.03, 0], [0.23, 0, 1.95]]}, {"site": "Sr2", "mean": 2.33, "tensor": [[2.28, 0, 0.38], [0, 1.78, 0], [-0.15, 0, 2.94]]}, {"site": "Te1", "mean": 1.79, "tensor": [[-0.11, 0, -0.99], [0, 3.31, 0], [-2.73, 0, 2.18]]}, {"site": "Te2", "mean": 3.26, "tensor": [[0.26, 0, 1.95], [0, 6.2, 0], [4.26, 0, 3.31]]}, {"site": "Se1", "mean": -1.83, "tensor": [[-0.4, -0.14, -0.08], [0, -3.03, -0.55], [-0.25, -1.02, -2.07]]}, {"site": "Se2", "mean": -3.08, "tensor": [[-1.99, 0.38, -0.37], [0.55, -4.13, 1.95], [-0.56, 1.96, -3.12]]}], "infrared_active_frequencies_cm-1": [41, 58, 64, 71, 74, 89, 90, 102, 106, 107, 121, 127, 133, 140, 144, 150, 156, 158, 163, 191, 200], "permittivity_that_each_adds": [4.76, 0.12, 0.2, 0.04, 0.4, 3.48, 0.33, 0.39, 2.69, 0.19, 0.02, 1.12, 0.17, 0.23, 0.08, 0.81, 1.46, 0.19, 0.07, 0.06, 0.05], "other_optical_frequencies_cm-1": [], "highest_polar_longitudinal_frequency_cm-1": 204}, "ground_state": {"method": "r²SCAN+rVV10", "program": "dft", "energy_above_hull_meV_per_atom": 56, "magnetic_order": "none"}, "notes_on_the_results": {"notes": ["The least direct gap is only 0.81 eV in r²SCAN+rVV10, whose gaps are usually too narrow, so the electronic permittivity and the figures that grow with it may be too large. In our tests r²SCAN's ε∞ was 7% above measurement in GaAs, but 29% in Cu₂O, whose band edge has d states.", "Of the 16.9 that the ions add to the mean permittivity, 4.76 comes from the vibration at 41 cm⁻¹ (kinetic energy 49% Se, 30% Te and 22% Sr), 3.48 from that at 89 cm⁻¹ (57% Se, 27% Te and 17% Sr) and 2.69 from that at 106 cm⁻¹ (43% Se, 40% Sr and 17% Te). The polar vibrations' mean frequency, weighted by what each adds and taken over inverse squares, is 65 cm⁻¹.", "The lowest optical vibration's kinetic energy is 49% Se, 30% Te and 22% Sr, and the highest one's 64% Se and 34% Te."]}, "run_times": {"this_property": ["r²SCAN+rVV10 finite-difference Γ-point phonons with their ground state (8 atoms, 90 k-points): 2.2 min on 16 vCPUs (Intel Xeon).", "r²SCAN DFPT permittivity and Born charges with their ground state (8 atoms, 90 k-points, 420-point k-mesh for the density and further k-points of its own for the field's response): 77 s on 16 vCPUs (AMD EPYC).", "Together these used 55 vCPU-minutes."]}}